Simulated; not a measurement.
{"step": "RuCp2* → Ru(Cp)* + (Cp)*", "covered_by": "H*, 26 in the cell, or 16.1 a nm²", "abbreviations": {"Cp": "cyclopentadienyl, C5H5"}, "face": "RuAl(100)", "about": "Part of a network of reactions for the thermal atomic layer deposition of RuAl on itself. The slab was cut from the crystal at rev-vdW-DF2's lattice (a = 2.993 Å), and is 8.8 Å thick, with its lowest 57% of atoms held and Al outermost. In rev-vdW-DF2 it had the lowest surface energy of 8 endings of 5 low-index faces that aren't polar, each in its smallest cell, at chemical potentials midway between those of the film's equilibria with its two neighbouring solids. In rev-vdW-DF2's tests of this slab with Cl, CO and an adatom, a finer k-mesh than the energies' moved an energy of adsorption by up to 0.02 eV (0.9%), a wider cell (where the site was the same) by 0.02 eV (0.9%), and more held layers by 0.02 eV (1.2%), where the percentages are of those energies' mean size.", "method": "Plane-wave PAW DFT in our DFT code. rev-vdW-DF2 made the structures and vibrations, from starts that learned potentials proposed, and r²SCAN+rVV10, optB88-vdW and RPBE are single points on those structures. optB88-vdW is close kin to rev-vdW-DF2, so their agreement shows little. RPBE has no dispersion, so it binds large fragments too weakly, to the slab and to each other. A star marks what is adsorbed. Energies are electronic, with no zero-point energy unless they say so. PET-MAD ran with D3 dispersion. The slab is Al72Ru54, with its lowest 72 atoms held, in a cell of 1.61 nm² by 27.5 Å, with a dipole correction. Its k-mesh is 2×2 shifted for structures and 3×3 for energies, which are extrapolated from a Gaussian smearing of 0.2 eV. Each energy had a search for lower electronic states. rev-vdW-DF2's also tested for a magnet, and the other methods have spin only where it found one. In a bond or a structure the slab's atoms are marked (s) and the layer's (l), and z is from the slab's highest atom under the layer alone. Atoms count as bonded within 1.22 times the sum of their covalent radii plus 0.1 Å, and hollows of different stacking aren't told apart. Wavenumbers are with the slab held still, so by the reduced mass the stretch of a bond to one of its atoms is too low, by up to about half where that atom is much the lighter. The layer is held still too, so the stretch of a heavy atom's bond to one of its light atoms can be several times too low. The layer's copies are spectators, and whatever the equation names is added to them. Every structure has that same count, which stay whole on the slab but are arranged anew, and its energy is taken against the layer alone, as its own search arranged it, which needn't be the lowest way. What is added can squeeze the spectators into the rest of a small cell, which can cost more than on a wide face at this coverage. Only a metal atom that is added, bare or in a complex, may bond to spectators, and not if one of its ligands is their like. Any other bond to one counts as another species, and so as another step. Whether such a layer would form, or last at a process's temperature, isn't tested here. Each reactant and product is at its lowest found, in a cell of its own with the whole layer. But RuCp2* was sought by landing the free molecule, so a lower form may lie behind a barrier. A path may pass through such a form, and the values still count from the given one.", "the_layer_alone_in_rev-vdW-DF2": {"copies_by_their_bonds": {"H to 1 Ru": 15, "H to 1 Al": 11}}, "search": "The learned potential PET-MAD began 32 scans, tried tops in 112 further arrangements of the spectators, and refined the lowest. DFT tried 3 of its lowest paths, and a lower one may exist. Moves between sites, of the spectators too, are taken to be faster than the step.", "known_errors": ["Against 15 barriers of small molecules on Ru, Rh, Ir and NiAl, derived from measurements (three are those of functionals that match molecular beams, one of them RPBE), the mean absolute error was 0.41 eV (46% of the mean size) in rev-vdW-DF2, 0.50 (55%) in r²SCAN+rVV10, 0.35 (39%) in optB88-vdW and 0.16 (18%) in RPBE. On average rev-vdW-DF2 put the 7 from the gas 0.56 eV (77%) too low, the 5 splittings on the surface 0.29 eV (31%) too low and the 3 recombinations 0.28 eV (22%) too high. In rev-vdW-DF2, 29 differences between them of over 0.2 eV (0.87 on average) were 58% off, and 86% had the right sign. So rev-vdW-DF2 missed our pass mark (0.2 eV and 25%, with differences under 50% off and 85% right in sign). RPBE met it. Trends between faces are barely tested. No measured case had a halogen, a precursor or a large ligand, or was on Mo or a silicide.", "In all 26 whole reactions that were checked against tabulated enthalpies (of metal halides, carbonyls and RuO₄), all four methods put the way from the gaseous precursor to the film too far uphill, by a mean 1.6 to 1.9 eV a molecule (47% to 57% of the mean size). Their spread doesn't show this error, and how it's shared among the steps is unknown.", "That check is of clean faces. Among spectators only two values were checked, water's binding among O on Ru and CO's barrier to burning among O on Rh (with 0.44 of a layer, against the measured 0.5), and the mean absolute error was 0.18 eV (20% of the mean size) in rev-vdW-DF2, 0.33 (37%) in r²SCAN+rVV10, 0.18 (21%) in optB88-vdW and 0.27 (30%) in RPBE. These are too few for a pass.", "A lower arrangement may exist. A fragment that is no step's reactant has seldom had such a start.", "Of 161 random states and tops on covered faces, a search twice as long from another seed found one lower by over 0.1 eV for 29 (18%), by 1.12 eV at most, and only a higher one for 25. It found one for 1 of the 2 that had none.", "In 14 random cases with no spin in the narrower cells, VASP's r²SCAN+rVV10 gave the saddles' heights over their two ends within 0.008 eV of this program's on average (1.0% of their mean size), and 0.04 eV at worst."], "outcome": "The top is a saddle that was converged on DFT's forces, with a negative curvature along its mode. DFT relaxations from its two sides gave the structures before and after it. Those could stop at 0.05 eV/Å, so either may be a shelf and no true minimum. The saddle's mode hardly changes the reacting Ru–C distance, so it's mainly another motion, such as a turn, a slide or an approach to the slab.", "top_above_the_reactants_eV": {"covered": {"rev-vdW-DF2": 1.42, "r²SCAN+rVV10": 1.64, "optB88-vdW": 1.32, "RPBE": 1.64, "range": "0.32 eV, 21% of their mean size (0.32 eV without RPBE)"}, "clean": {"rev-vdW-DF2": 1.72, "r²SCAN+rVV10": 1.97, "optB88-vdW": 1.66, "RPBE": 2.08}}, "top_above_the_free_molecule_eV": {"covered": {"rev-vdW-DF2": -0.28, "r²SCAN+rVV10": -0.01, "optB88-vdW": -0.56, "RPBE": 1.08, "range": "1.64 eV, 340% of their mean size (0.55 eV without RPBE)", "signs": "differ, but only by RPBE's"}, "clean": {"rev-vdW-DF2": 1.18, "r²SCAN+rVV10": 1.38, "optB88-vdW": 1.03, "RPBE": 2.25}}, "rise_of_the_top_from_the_clean_face_eV": {"rev-vdW-DF2": -1.46, "r²SCAN+rVV10": -1.39, "optB88-vdW": -1.59, "RPBE": -1.17, "range": "0.42 eV, 30% of their mean size (0.20 eV without RPBE)", "signs": "agree"}, "rates": {"about": "By transition-state theory, at kT/h over the highest in free energy of the top and the two sides, with no tunnelling, diffusion or count of equivalent paths. Where two fragments meet, a constant is per site, and is to be multiplied by both coverages. The adsorbate's atoms vibrate harmonically on a rigid slab, with imaginary modes and those under 50 cm⁻¹ raised to that, which understates the entropy of what is loosely bound. They leave out the layer's own vibrations and the entropy of its arrangements. The products apart have no energy here, so no rise to them is counted.", "°C": [200, 300, 400], "forward": {"rev-vdW-DF2_zero_point_change_to_the_top_eV": -0.15, "rev-vdW-DF2_prefactor_over_the_top_at_300_°C_per_s": "8.6e+11", "log10_rate_constant_per_s": {"rev-vdW-DF2": [-1.6, 0.8, 2.5], "r²SCAN+rVV10": [-4.0, -1.2, 0.8], "optB88-vdW": [-0.6, 1.6, 3.2], "RPBE": [-3.9, -1.1, 0.8], "range": [3.4, 2.8, 2.4], "range_without_RPBE": [3.4, 2.8, 2.4]}}, "from_the_gas": {"about": "Of an ideal gas that is trapped at every collision, and then either leaves or takes this step, on 15 sites a nm². It assumes a free way to where the path begins, which may be a ready hole in the layer, so the real chance may be orders of magnitude lower.", "collisions_per_site_and_s_at_10_Pa": [5300.0, 4800.0, 4500.0], "log10_chance_per_collision_if_the_way_in_is_free": {"rev-vdW-DF2": [-0.9, -1.4, -1.8], "r²SCAN+rVV10": [-3.7, -3.8, -3.8], "optB88-vdW": [0.0, 0.0, -0.2], "RPBE": [-15.3, -13.3, -11.9], "range": [15.3, 13.3, 11.7], "range_without_RPBE": [3.7, 3.8, 3.6]}}}, "in_rev-vdW-DF2": {"apart": {"RuCp2*": "C to 1 Al"}, "along_the_path": {"before": {"eV_against_the_top_on_the_structures_mesh": -1.39, "parting_Ru1–C2_Å": 2.16, "bonded": "C to 1 Al"}, "top": {"eV_against_the_top_on_the_structures_mesh": 0.0, "parting_Ru1–C2_Å": 2.27, "bonded": "C to 1 Al (×3)"}, "after": {"eV_against_the_top_on_the_structures_mesh": -2.35, "parting_Ru1–C2_Å": 4.1, "bonded": "Ru to 2 Al; C to 1 Al (×2); Ru to a spectator's H (×3)"}}, "at_the_top": {"bonds_to_the_slab_Å": {"C2–Al(s)": [2.09], "C8–Al(s)": [2.08], "C10–Al(s)": [2.04]}, "own_bonds_Å": {"Ru1–C2": 2.27, "Ru1–H3": 1.88, "C2–H3": 1.17, "C2–C4": 1.49, "C4–C6": 1.38, "C6–C8": 1.47, "Ru1–C10": 2.32, "C2–C10": 1.55, "C8–C10": 1.56, "Ru1–H11": 1.81, "C10–H11": 1.21, "Ru1–C12": 2.12, "Ru1–C14": 2.13, "C12–C14": 1.45, "Ru1–C16": 2.14, "C14–C16": 1.43, "Ru1–C18": 2.12, "C16–C18": 1.45, "Ru1–C20": 2.16, "C12–C20": 1.43, "C18–C20": 1.43}, "bader_charge_e": -1.3, "bader_charges_e": {"Ru1": 0.57, "C2": -0.62, "C4": -0.19, "C6": -0.12, "C8": -0.52, "C10": -0.63, "C12": -0.07, "C14": -0.08, "C16": -0.09, "C18": -0.09, "C20": -0.08}, "work_function_eV": {"the_layer_alone": 5.49, "with_it": 4.65}, "wavenumbers_cm-1": "79i 30 42 50 79 106 123 163 238 273 325 406 417 434 464 551 562 567 631 676 735 766 789 797 807 812 821 825 828 854 870 885 893 903 937 973 994 996 1022 1037 1040 1066 1097 1199 1237 1294 1325 1339 1350 1382 1402 1466 1514 1978 2269 2975 3077 3098 3128 3133 3141 3148 3154", "to_the_nearest_spectators_Å": ["H13–H(l) 2.40", "C8–H(l) 2.69", "C2–H(l) 2.69"], "structure_Å": "Ru1 0.00 0.00 3.48; C2 -0.13 -1.46 1.75; H3 0.87 -1.14 2.27; C4 -0.69 -2.76 2.21; H5 -0.06 -3.60 2.52; C6 -2.06 -2.72 2.24; H7 -2.70 -3.55 2.55; C8 -2.59 -1.42 1.81; H9 -3.42 -1.02 2.42; C10 -1.35 -0.50 1.66; H11 -1.45 0.38 2.47; C12 1.49 1.37 4.11; H13 2.20 1.82 3.41; C14 0.19 1.90 4.45; H15 -0.25 2.81 4.04; C16 -0.44 0.98 5.34; H17 -1.44 1.06 5.75; C18 0.48 -0.12 5.55; H19 0.28 -1.00 6.16; C20 1.68 0.15 4.83; H21 2.56 -0.50 4.78; Al(s) 0.67 -1.64 -0.17; Al(s) -3.36 -1.64 -0.11; Al(s) -1.35 0.41 -0.17; H(l) 2.83 0.46 1.54; H(l) -3.47 0.51 0.16; H(l) 0.78 0.50 0.16"}}, "notes": ["RuCp2* is bound differently on the clean face (no bond to the slab), so the two faces' values are of unlike states.", "On the clean face, the saddle's mode hardly changes the reacting Ru–C distance, so it's mainly another motion, such as a turn, a slide or an approach to the slab."], "doubts": ["The barrier to getting through the layer from the gas has no estimate here, and may be what limits this step."], "run_times": ["a search for a fragment's layers with the learned potential PET-MAD (164 atoms): 2,407 s on 16 vCPUs (Intel Xeon).", "anneals by molecular dynamics, and relaxations with a learned potential, and not DFT (152 atoms): 103 s on one shared H100.", "relaxations with a learned potential, and not DFT (152 atoms): 1 s on one shared H100.", "rev-vdW-DF2 relaxation of a slab in our DFT code, 4 runs (152 atoms): 57 to 400 s each on 16 vCPUs (AMD EPYC, Intel Xeon).", "rev-vdW-DF2 single point on a slab in our DFT code, with a search for lower electronic states, 4 runs (152 to 173 atoms): 84 to 727 s each on 16 vCPUs (AMD EPYC, Intel Xeon).", "a search for a fragment's poses with the learned potential PET-MAD (147 atoms): 1,067 s on 16 vCPUs (AMD EPYC).", "a search for a step's saddles with the learned potential PET-MAD, 2 runs (147 to 173 atoms): 3,409 to 4,531 s each on 16 vCPUs (AMD EPYC).", "a search for a fragment's poses among spectators with the learned potential PET-MAD (173 atoms): 867 s on 16 vCPUs (AMD EPYC).", "rev-vdW-DF2 search for a saddle and its ends in our DFT code, with the learned potential PET-MAD choosing the steps (173 atoms): 4,338 s on 16 vCPUs (AMD EPYC).", "r²SCAN+rVV10 single point on a slab in our DFT code, with a search for lower electronic states, 2 runs (152 to 173 atoms): 183 to 554 s each on 16 vCPUs (AMD EPYC, Intel Xeon).", "optB88-vdW single point on a slab in our DFT code, with a search for lower electronic states, 2 runs (152 to 173 atoms): 80 to 135 s each on 16 vCPUs (AMD EPYC, Intel Xeon).", "RPBE single point on a slab in our DFT code, with a search for lower electronic states, 2 runs (152 to 173 atoms): 81 to 87 s each on 16 vCPUs (AMD EPYC, Intel Xeon).", "rev-vdW-DF2 force constants of an adsorbate by finite differences in our DFT code, 4 runs (173 atoms): 977 to 1,200 s each on 16 vCPUs (AMD EPYC, Intel Xeon)."]}